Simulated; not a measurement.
{"formula": "RbIn2NpI6", "space_group": "R3", "property": "electric field gradients and quadrupole couplings", "method": {"name": "r²SCAN+U (U = 1 eV on Np)", "program": "dft", "known_error": "In our tests on 74 crystals, none a known magnet or with a U, 83 quadrupole couplings lay typically 10% from the measured ones, but small ones can be far off, and in four salts with nearly degenerate d orbitals Fe's Mössbauer splittings were mostly 1.6 to 3 times too large."}, "notes": ["The gradients are for atoms at rest. Vzz is the tensor's principal value of largest size. A coupling is the size of eQVzz/h, for the isotope's tabulated quadrupole moment Q (Stone, IAEA, INDC(NDS)-0833, 2021). A site's number counts its element's sites in the structure's order.", "Spin–orbit coupling is left out, which can move the gradients at and beside In, Np and I. In our tests it moved some heavy elements' by next to nothing, and Bi's in Bi₂Se₃ by over half.", "The gradients are those of the magnetic state, whose order, uneven filling of the orbitals or slight distortion can give a site a gradient or an asymmetry that the structure's symmetry forbids. Where it makes a site's atoms differ, the largest is given. An NQR line leaves out the hyperfine field of that order, which would split it.", "The remaining notes are on the crystal's structure and ground state.", "The ground state's moments on neptunium are the spins alone, without the orbital moments that spin–orbit coupling brings. The real moments on neptunium, and their order, may be quite different, or they may vanish.", "r²SCAN+U can choose the wrong magnetic order, or give one to a crystal that really has none."], "caution": "Some of these results are doubtful; see the notes after them.", "structure": {"cell": {"a": 8.697, "c": 22.746}, "sites": [["Rb", "3a", 0, 0, 0], ["In", "3a", 0, 0, 0.1959], ["In", "3a", 0, 0, 0.709], ["Np", "3a", 0, 0, 0.5139], ["I", "9b", 0.0512, 0.3508, 0.1054], ["I", "9b", 0.0666, 0.6927, 0.2695]], "relaxed_in": "r²SCAN+U (U = 1 eV on Np)", "starting_structure": "a calculated one from the Alexandria database"}, "values": {"sites": {"Rb": {"Vzz_1e21_V_per_m2": 1.15, "asymmetry": 0.0, "isotope": "87Rb", "quadrupole_coupling_size_MHz": 3.72, "highest_NQR_line_MHz": 1.86}, "In1": {"Vzz_1e21_V_per_m2": 0.5, "asymmetry": 0.0, "isotope": "115In", "quadrupole_coupling_size_MHz": 9.35, "highest_NQR_line_MHz": 1.56}, "In2": {"Vzz_1e21_V_per_m2": -0.8, "asymmetry": 0.0, "isotope": "115In", "quadrupole_coupling_size_MHz": 14.9, "highest_NQR_line_MHz": 2.49}, "Np": {"Vzz_1e21_V_per_m2": null}, "I1": {"Vzz_1e21_V_per_m2": -10.9, "asymmetry": 0.86, "Vzz_axis": "at 87° to its shortest bond (to Np)", "isotope": "127I", "quadrupole_coupling_size_MHz": 182, "highest_NQR_line_MHz": 49.2}, "I2": {"Vzz_1e21_V_per_m2": -12.3, "asymmetry": 0.45, "Vzz_axis": "at 86° to its shortest bond (to Np)", "isotope": "127I", "quadrupole_coupling_size_MHz": 205, "highest_NQR_line_MHz": 59.2}}}, "ground_state": {"method": "r²SCAN+U", "program": "dft", "energy_above_hull_meV_per_atom": 39, "magnetic_order": "ferromagnetic", "kind_of_order_is_decided_in_this_method": false}, "notes_on_the_results": {"notes": ["In 10²¹ V/m², Vzz comes out as −5.95 (asymmetry 0.00) at Np. That isn't given as a value, since the f shell may be partly filled, and this calculation can't be relied on for which of its orbitals are filled.", "By Löwdin's projections, I1's p orbital along the axis of Vzz holds 1.86 electrons, and the two across it 1.75 each on average; I2's p orbital along the axis of Vzz holds 1.87 electrons, and the two across it 1.74 each on average. These counts move charge from anions to cations, so they compare only between sites with like neighbours, and to about 0.03 electron. In our tests an imbalance of under 0.2 electron followed the gradient poorly.", "Where the asymmetry is near 1, Vzz's sign and axis say little.", "The remaining notes are on the crystal's structure and ground state.", "The magnetic order is undecided, since the lowest states are too close to rank with confidence. The spins lie 8.7 Å or more apart and hardly couple, so they would be paramagnetic at all but the lowest temperatures.", "The electrons with a U may settle in several states, and this is the lowest that a search found in this cell."]}, "run_times": {"this_property": ["r²SCAN+U single point with electric field gradients (10 atoms, 128 k-points, spin-polarised): 76 s on 16 vCPUs (Intel Xeon).", "r²SCAN+U single point (10 atoms, 128 k-points, spin-polarised): 81 s on 16 vCPUs (Intel Xeon).", "Together these used 42 vCPU-minutes."]}}